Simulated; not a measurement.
{"material": "amorphous Zn₇₃Hf₁₉In₈ oxide", "nominal_atomic_percent": {"Hf": 8.52, "In": 3.59, "O": 55.16, "Zn": 32.74}, "how_its_cells_were_made": "The learned potential PET-MAD-S 1.6 cooled 6 melts of about 99 atoms (starting temperature 3600 to 4300 K) at 83 to 240 K/ps, with its pressure corrected to DFT's, to 45% of their starting temperature, and then to 300 K in a few ps. VASP, in r²SCAN+rVV10 without spin, then relaxed each glass's atoms and volume at 0 K. Springs kept the hot anions from pairing. So fast a quench leaves more disorder than a real glass has, and the composition may really crystallise or unmix.", "cell": "Number 2 of 6. One cell's values scatter about the glass's.", "atoms_in_the_cell": {"Hf": 8, "In": 4, "O": 54, "Zn": 32}, "structure": {"method": "A learned potential's quench, last relaxed in r²SCAN+rVV10 by our DFT code.", "cubic_cell_side_angstrom": 10.749, "positions_angstrom": {"Hf": [[1.91, 9.15, 0.12], [10.18, 7.5, 2.54], [9.38, 3.86, 7.16], [5.06, 6.83, 10.42], [2.7, 4.11, 9.93], [3.96, 2.79, 3.72], [5.29, 1.8, 8.43], [9.11, 2.21, 4.05]], "In": [[6.15, 9.18, 6.12], [3.4, 9.45, 7.86], [6.88, 8.45, 2.53], [2.6, 5.89, 1.87]], "O": [[2.71, 3.72, 2.3], [5.15, 3.23, 7.04], [0.78, 10.52, 9.79], [8.21, 2.41, 5.81], [2.73, 5.09, 8.25], [1.48, 10.38, 7.08], [2.54, 9.42, 3.78], [8.0, 1.22, 2.72], [3.38, 7.7, 0.7], [8.88, 9.04, 2.28], [3.77, 6.93, 3.33], [7.08, 9.66, 4.36], [6.44, 7.12, 0.97], [2.11, 8.28, 8.99], [7.72, 4.93, 6.43], [5.43, 4.06, 4.11], [8.11, 9.58, 9.51], [7.11, 4.02, 0.66], [3.62, 0.71, 8.27], [5.95, 0.65, 10.13], [0.83, 6.03, 3.22], [4.94, 2.07, 2.05], [0.16, 3.11, 3.98], [9.11, 1.28, 0.23], [4.84, 6.29, 6.1], [9.59, 7.66, 4.57], [6.15, 5.66, 9.17], [2.76, 3.98, 5.23], [7.0, 6.6, 3.59], [0.76, 8.46, 1.55], [10.51, 5.1, 6.17], [10.37, 3.46, 1.2], [2.35, 1.44, 4.3], [6.19, 0.04, 7.43], [7.41, 7.68, 6.76], [1.45, 2.59, 9.67], [9.34, 6.12, 1.44], [5.03, 1.24, 4.64], [10.18, 0.35, 4.38], [4.9, 8.36, 9.0], [0.06, 2.31, 6.92], [4.11, 9.17, 5.96], [1.44, 5.44, 0.09], [1.76, 6.98, 6.07], [0.46, 0.83, 1.86], [5.44, 9.87, 2.18], [7.48, 2.35, 8.49], [4.14, 5.16, 0.44], [10.37, 7.61, 7.98], [3.06, 10.45, 0.89], [9.08, 10.15, 6.75], [4.4, 2.95, 9.82], [9.34, 4.51, 9.03], [8.42, 3.94, 3.23]], "Zn": [[1.65, 6.66, 8.04], [5.24, 3.49, 0.8], [5.2, 5.97, 4.21], [8.63, 8.55, 8.03], [6.24, 9.61, 9.34], [6.24, 0.61, 3.31], [10.22, 4.64, 2.79], [8.44, 2.78, 1.29], [8.03, 6.45, 5.22], [1.23, 10.73, 3.37], [6.48, 3.53, 5.66], [1.72, 1.15, 8.43], [7.89, 0.9, 7.03], [3.88, 4.69, 6.69], [10.7, 0.43, 6.27], [7.92, 0.77, 9.69], [3.75, 8.87, 2.33], [9.35, 0.02, 1.69], [7.47, 5.44, 2.0], [10.31, 4.96, 10.66], [3.58, 10.74, 4.87], [6.28, 6.13, 7.35], [4.75, 0.54, 0.86], [0.25, 1.53, 10.73], [0.36, 9.32, 8.32], [10.54, 7.13, 6.14], [1.41, 5.32, 4.99], [7.42, 4.23, 9.49], [1.36, 2.64, 5.51], [3.01, 7.82, 4.93], [1.15, 2.62, 2.27], [8.98, 9.58, 4.76]]}}, "density": {"method": "The volume that VASP's r²SCAN+rVV10 gave after the learned potential's quench.", "known_error": "It was 4% from the measured density (root mean square) in 45 oxide glasses and dense films.", "g_per_cm3": 6.48}, "thermal_conductivity": {"method": "Calculated by the harmonic theory of Allen and Feldman, in r²SCAN+rVV10 without spin, by our plane-wave PAW DFT code. That relaxed the cell's atoms again at its volume, to 0.003 eV/Å, and found its force constants by perturbation theory, at 500 eV and Γ. They were interpolated to 4×4×4 wavevectors, with the long-ranged forces of the Born charges. A mode's diffusivity sums its couplings to the others by the heat flux, and we gave that sum's delta function a Gaussian's standard deviation of 0.93 meV, which is four spacings of the lower half of the modes. The modes have Bose–Einstein statistics, and the structure is frozen at every temperature. Anharmonicity, the long free paths of sound waves, any electrons' heat and a film's interfaces are left out.", "known_error": "It usually reads low, and it failed its check on films. For about 55 bulk oxide glasses at room temperature, it gave a median 0.8 of the measured value, and 0.65 to 1.1 for eight in ten. About a quarter of those were measured as diffusivities, which we multiplied by our own heat capacities. For 19 oxide and nitride films the median was 0.8 too, but that range was 0.5 to 1.6, and it predicted the changes between one laboratory's films no better than assuming none. In–Zn and In–Ga–Zn oxides read 0.45 to 0.75, and no oxide of Hf or Zr could be checked. Other temperatures are nearly unchecked, and the cold values can be much lower still, as Si₃N₄'s was at 100 K.", "at_300_k_w_per_m_k": 0.71, "along_x_y_and_z_at_300_k_w_per_m_k": [0.733, 0.743, 0.654], "by_temperature_w_per_m_k": {"100 K": 0.422, "150 K": 0.536, "200 K": 0.616, "250 K": 0.671, "300 K": 0.71, "400 K": 0.757, "500 K": 0.783, "600 K": 0.798}}, "dielectric_response": {"method": "Perturbation theory in r²SCAN+rVV10 by our DFT code, on a shifted 2×2×2 mesh, with the ions' part from the harmonic modes at Γ. One soft mode can dominate that part in a cell.", "known_error": "These weren't themselves checked against measurements. In 356 oxide cells both constants were a median 2% above those of a method in VASP, whose static constant erred by about 25% against measured oxides. That one was 1.6 to 1.8 times too high for five of nine films with much La or Zr, and only 0.4 to 0.6 of the four highest measured constants, those of Nb₂O₅, SrTa₂O₆, LaLuO₃ and a bismuth borate.", "electronic_dielectric_constant": 4.07, "static_dielectric_constant": 14.3, "mean_born_charges_e": {"Hf": 4.63, "In": 3.22, "O": -2.17, "Zn": 2.1}}, "notes_on_the_results": {"remarks": ["1 of the 6 melts showed Bragg peaks at first, and ended amorphous only when cooled again, faster."]}, "run_times": ["r²SCAN+rVV10 relaxation, perturbation theory with a field and Allen–Feldman sums in our DFT code (98 atoms): 638 s on 16 vCPUs (AMD EPYC)."]}